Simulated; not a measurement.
{"material": "amorphous Ni₆₉La₂₅P₆", "nominal_atomic_percent": {"La": 25.0, "Ni": 69.0, "P": 6.0}, "how_its_cells_were_made": "The learned potential PET-MAD-S 1.6 cooled 6 melts of about 100 atoms (starting temperature 1600 to 2000 K) at 17 to 23 K/ps, with its pressure corrected to DFT's, to 45% of their starting temperature, and then to 300 K in a few ps. VASP, in r²SCAN at one k-point, without spin, then relaxed each glass's atoms and volume at 0 K. So fast a quench leaves more disorder than a real glass has, and the composition may really crystallise or unmix.", "cell": "Number 3 of 6. One cell's values scatter about the glass's.", "atoms_in_the_cell": {"La": 24, "Ni": 67, "P": 6}, "structure": {"method": "A learned potential's quench, relaxed in r²SCAN by VASP.", "cubic_cell_side_angstrom": 11.766, "positions_angstrom": {"La": [[4.9, 10.84, 2.45], [5.91, 8.19, 0.62], [6.26, 7.92, 4.84], [4.08, 6.6, 7.75], [2.15, 2.23, 5.59], [3.0, 2.66, 0.49], [11.3, 4.28, 0.72], [11.35, 0.36, 1.25], [10.43, 11.19, 8.76], [9.11, 3.13, 3.9], [7.27, 4.28, 9.04], [2.13, 3.62, 8.93], [9.63, 11.48, 4.97], [5.71, 1.71, 4.97], [4.9, 10.6, 7.14], [10.7, 8.74, 2.96], [2.38, 6.71, 11.36], [2.37, 9.96, 9.65], [0.47, 5.3, 3.9], [8.58, 7.89, 9.74], [10.37, 4.98, 7.25], [6.44, 1.62, 0.07], [2.34, 8.45, 4.54], [5.94, 4.94, 2.33]], "Ni": [[0.7, 11.21, 4.38], [8.91, 2.88, 10.97], [7.88, 5.56, 4.81], [6.36, 1.87, 7.85], [0.32, 0.45, 6.54], [2.2, 10.87, 6.33], [9.93, 9.92, 11.48], [11.48, 8.4, 8.32], [3.54, 0.82, 10.21], [3.85, 7.68, 2.26], [0.24, 7.31, 6.16], [1.55, 3.18, 2.7], [9.62, 2.31, 8.69], [3.71, 3.89, 3.57], [11.43, 6.33, 10.0], [9.35, 5.39, 10.85], [10.9, 4.03, 9.71], [0.07, 9.8, 6.23], [4.07, 1.43, 7.9], [0.65, 9.44, 0.4], [4.65, 10.8, 11.41], [8.48, 11.04, 1.3], [7.63, 9.78, 3.02], [8.72, 1.76, 1.44], [3.24, 4.78, 5.73], [2.49, 5.5, 2.2], [7.7, 0.04, 7.04], [10.58, 2.2, 6.39], [9.48, 5.64, 2.89], [1.25, 0.99, 10.46], [8.54, 8.67, 1.09], [10.98, 1.88, 10.61], [1.99, 0.49, 8.25], [6.52, 8.01, 8.02], [6.54, 5.83, 6.9], [2.03, 8.7, 7.27], [1.73, 0.85, 2.77], [7.0, 10.81, 5.01], [6.93, 5.47, 11.54], [5.48, 9.25, 9.82], [8.4, 7.11, 6.76], [2.43, 11.55, 0.44], [9.19, 0.45, 11.21], [8.17, 9.49, 6.75], [8.49, 4.15, 1.14], [3.14, 11.47, 4.28], [3.89, 1.71, 2.81], [7.91, 0.86, 9.35], [7.28, 10.63, 11.03], [1.43, 7.73, 1.89], [10.67, 7.37, 0.41], [7.24, 3.69, 6.21], [4.86, 2.87, 9.6], [7.61, 0.45, 3.11], [11.73, 1.86, 4.18], [4.85, 3.58, 7.11], [5.63, 0.15, 9.48], [5.47, 6.83, 10.03], [1.34, 6.71, 8.41], [9.87, 6.91, 4.89], [1.66, 10.27, 2.42], [5.51, 4.77, 5.08], [8.01, 7.39, 3.03], [3.99, 6.19, 3.96], [0.18, 2.02, 8.43], [3.04, 9.28, 0.75], [7.27, 10.29, 8.73]], "P": [[11.43, 8.57, 10.47], [1.46, 5.51, 6.63], [8.46, 2.06, 6.88], [10.12, 8.5, 6.54], [8.68, 6.42, 0.95], [4.85, 4.78, 10.84]]}}, "density": {"method": "The volume that VASP's r²SCAN gave after the learned potential's quench.", "known_error": "Against 31 measured amorphous metals it was 3% high on average, and its root-mean-square error in a change was 9%.", "g_per_cm3": 7.6}, "resistivity": {"method": "Calculated by the Kubo–Greenwood formula, in r²SCAN without spin, by our plane-wave PAW DFT code, at 500 eV on a shifted 3×3×3 mesh. The formula's delta function is broadened to a half-width of 0.1 eV at 1/e of its height. The conductivity is averaged over the axes. The structure is VASP's relaxed one, with no thermal motion, so the temperature enters only by the Fermi function. Spin–orbit coupling, localisation beyond the cell, and a real sample's impurities, voids and surfaces are left out.", "known_error": "It narrowly missed our bar on 93 measured amorphous metals with under 40% of Mn, Fe and Co. It was about 10% low on average, and the root-mean-square error of the logarithm was 26% (32% among films), against 53% for one constant. By a split made afterwards, the 71 that are based on transition metals give 21% against 28%, with 83% of clearly different pairs in the right order, where our bar is 85%. All ten that measure over 300 µΩ cm came out at 0.4 to 0.7 of that. Only one of the 93 held nitrogen, and none was a boride or phosphide of an early transition metal.", "at_300_k_microohm_cm": 209.0, "at_other_broadenings_microohm_cm": {"0.05 eV": 220.0, "0.2 eV": 208.0, "0.4 eV": 204.0}, "notes_on_the_results": {"cautions": ["The ten checked alloys that were calculated at over 200 µΩ cm came out at 0.5 to 1.4 of their measured values, and mostly too low."]}}, "density_of_states": {"method": "Our sums over the same levels, in r²SCAN without spin, by our plane-wave PAW DFT code, each broadened by exp(−x²/s²) with s = 0.15 eV, and counting both spins.", "known_error": "It wasn't checked against measurements. A measured Sommerfeld coefficient is larger than the bare one, by the electrons' coupling to vibrations and spins.", "at_the_fermi_level_per_ev_and_atom": 0.72}, "run_times": ["r²SCAN ground state and Kubo–Greenwood sums in our DFT code (97 atoms): 416 s on 16 vCPUs (AMD EPYC)."]}